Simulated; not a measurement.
{"formula": "YTiO3", "space_group": "Cc", "property": "orbital make-up of the electronic states", "method": {"name": "r²SCAN+U (U = 1.4 eV on Ti), with Löwdin's projections of the states", "program": "our DFT code", "known_error": "In our tests on eleven compounds of Cr to Ni, VASP's U, which acts on other orbitals than our DFT code's, gave the d states 1 to 9 points more of the valence edge, in one made the lowest empty state another band's, and moved the d states' centre up by up to 0.4 eV and the anion's p down by up to 0.6 in the five where those were compared, while another choice of orbitals often changes a share by 10 to 60% of itself."}, "notes": ["Our DFT code projects the states on free atoms' orbitals, made orthogonal by Löwdin's method, and our own script averages over energy, so counts and shares are approximate.", "A shell's centre is the mean energy of the middle 80% of its filled states, over all its element's atoms, and its marks are the means around their 10% and 90% points. Its count includes its share of the bonds, so a formally empty shell has one too.", "What a shell has below the lowest energy that is counted, as in the 2s bands of N, O and F, is left out, so its count can be short.", "Energies are from the valence-band top, and states are counted down to −12 eV. A shell may have gaps between its marks, so its centre is a mean and needn't be a level. Weight in a distant band can pull a mark far out, and the centre too.", "The U lowers the filled states of the shell that it acts on and raises the empty ones, so these figures depend on its size.", "The shares of the highest filled and the lowest empty state are means over any states that are degenerate with them. Those within 0.3 eV can differ, since a flatter band nearby can outweigh that state.", "The rest of the states lies in shells that aren't named, such as most elements' outer s, or in no orbital, as between the atoms. Most metals' empty p shells aren't projected on, so their neighbours' counts and shares take in part of that weight.", "The d shell of Y is wide enough to take in part of the neighbours' states, so its weight in the filled states can be too high.", "The remaining notes are on the crystal's structure and ground state.", "r²SCAN+U can choose the wrong magnetic order, or give one to a crystal that really has none.", "A U can give moments to a compound with one d electron that really has none, as it does the metal SrVO₃, and VO₂, whose ions really pair.", "With a U, an order of the d orbitals can distort a crystal far more than it really does."], "caution": "The crystal's structure or ground state is in some doubt; see the notes after the results.", "values": {"filled_shells": {"Y 4d": {"electrons_per_atom": 1.2, "centre_eV": -5.46, "lower_mark_eV": -6.6, "upper_mark_eV": -4.0}, "Ti 3d": {"electrons_per_atom": 2.1, "centre_eV": -3.94, "lower_mark_eV": -6.4, "upper_mark_eV": -0.2}, "O 2p": {"electrons_per_atom": 4.9, "centre_eV": -5.03, "lower_mark_eV": -6.4, "upper_mark_eV": -3.7}}, "shares_within_0.3_eV_of_the_valence_band_top_percent": {"Ti 3d": 80, "O 2p": 16, "Y 4d": 3, "the rest": 2}, "shares_within_0.3_eV_of_the_conduction_band_bottom_percent": {"Ti 3d": 85, "O 2p": 9, "Y 4d": 4, "the rest": 2}, "shares_of_the_highest_filled_state_percent": {"Ti 3d": 80, "O 2p": 16, "Y 4d": 3, "the rest": 2}, "shares_of_the_lowest_empty_state_percent": {"Ti 3d": 93, "O 2p": 4, "Y 4d": 2, "the rest": 1}}, "structure": {"cell": {"a": 10.591, "b": 6.117, "c": 11.811, "beta": 90.35}, "sites": [["Y", "4a", 0, 0.0021, 0], ["Y", "4a", 0.1618, 0.4982, 0.4586], ["Y", "4a", 0.3275, 0.0033, 0.0019], ["Ti", "4a", 0.1846, 0.1871, 0.7336], ["Ti", "4a", 0.3304, 0.3902, 0.2338], ["Ti", "4a", 0.4692, 0.1922, 0.734], ["O", "4a", 0.0047, 0.0045, 0.7166], ["O", "4a", 0.0064, 0.345, 0.0734], ["O", "4a", 0.158, 0.492, 0.2585], ["O", "4a", 0.1631, 0.1481, 0.9036], ["O", "4a", 0.1641, 0.193, 0.5625], ["O", "4a", 0.3184, 0.3535, 0.0717], ["O", "4a", 0.3299, 0.0105, 0.2122], ["O", "4a", 0.3444, 0.3228, 0.3923], ["O", "4a", 0.4808, 0.1782, 0.8961]], "relaxed_in": "r²SCAN+U (U = 1.4 eV on Ti)", "starting_structure": "a calculated one from the Alexandria database"}, "ground_state": {"method": "r²SCAN+U", "program": "our DFT code", "energy_above_hull_meV_per_atom": 43, "magnetic_order": "antiferromagnetic", "kind_of_order_is_decided_in_this_method": false}, "notes_on_the_results": {"notes": ["The remaining notes are on the crystal's structure and ground state.", "The crystal's relaxation began in space group P6_3cm with 30 atoms in the primitive cell, and didn't keep that symmetry.", "The crystal lies 43 meV per atom above another structure of this formula, a measured one (COD 2101923) in space group Pnma.", "The magnetic order is undecided, since the lowest states are too close to rank with confidence.", "The electrons with a U may settle in several states, and this is the lowest that a search found in this cell."]}, "run_times": {"this_property": ["Our DFT code, r²SCAN+U single point with density of states (30 atoms, 108 k-points, 605-point k-mesh for the density of states, spin-polarised): 12 min on 16 vCPUs (AMD EPYC)."]}}